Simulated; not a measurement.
{"formula": "Tb2Mg", "space_group": "I4/mmm", "property": "relaxed structure and formation energy", "method": {"name": "r²SCAN", "program": "our DFT code", "known_error": "On compounds of trivalent lanthanides with 4f in the core in our tests, it missed measured volumes by 1.5% and five formation enthalpies by 0.1 eV per atom on average. Its competing phases and elements may have used any of our builds. Put on one zero, their energies agreed within 0.13 meV per atom in nine of ten, but about one magnetic run in fifty ended in another state."}, "notes": ["A learned potential took the relaxation's first steps, and DFT finished it. No distortion of lower symmetry was looked for, except any that an order of spins or orbitals brings, so the crystal may be unstable against one.", "The hull is built from a list of measured and predicted phases of these elements, in the same method. Most of those were relaxed by a learned potential and then loosely by DFT, which in a few left the potential's cell as it was.", "The states at the Fermi level are averaged over about 0.1 eV.", "Tb is calculated as trivalent, with its 4f electrons held in the core, so their moment and levels are left out. Its PAW file is pslibrary's, regenerated with an added f projector that was set by agreement with VASP."], "caution": "Some of these results are doubtful; see the notes after them.", "values": {"formation_energy_eV_per_atom": -0.055, "energy_above_hull_meV_per_atom": 11, "band_gap_eV": 0.0, "states_at_fermi_level_per_eV_per_atom": 0.95, "unenhanced_sommerfeld_coefficient_mJ_per_K2_per_mol_of_atoms": 2.24, "density_g_per_cm3": 6.46, "volume_Å3_per_atom": 29.31, "magnetic_order_without_4f_moments": "ferromagnetic", "kind_of_order_is_decided_in_this_method": false, "net_moment_without_4f_moments_μB_per_formula_unit": 0.81, "dimensions_of_bonding": 3, "is_polar": false, "nearest_neighbours_Å": {"Tb–Mg": 3.32}, "neighbours": {"Tb": "4 Mg at 3.32 Å and 8 Tb (4 at 3.52 and 4 at 3.67 Å)", "Mg": "8 Tb at 3.32 Å and 4 Mg at 3.67 Å [distorted cuboctahedron]"}, "lowest_mixture_of_other_formulas": [{"formula": "TbMg", "space_group": "Pm-3m", "share_of_atoms": 0.667, "formation_energy_eV_per_atom": -0.099, "structure_is_from": "the Materials Project"}, {"formula": "Tb", "share_of_atoms": 0.333}], "energy_above_that_mixture_meV_per_atom": 11}, "structure": {"cell": {"a": 3.675, "c": 13.023}, "sites": [["Tb", "4e", 0, 0, 0.3409], ["Mg", "2a", 0, 0, 0]], "relaxed_in": "r²SCAN", "before_relaxation": {"source": "a calculated one from the Materials Project", "space_group": "I4/mmm", "cell": {"a": 3.684, "c": 12.973}, "sites": [["Tb", "4e", 0, 0, 0.3413], ["Mg", "2a", 0, 0, 0]]}}, "notes_on_the_results": {"notes": ["A rougher run with slight opposed spins ended close enough in energy to parallel spins that those may not be the lowest, so the kind of order isn't decided.", "Its only moments lie outside the 4f shells of Tb. The real crystal's order would be set by the 4f moments, which are left out.", "The formation energy is relative to hcp Tb (with weak ferromagnetic 5d moments in r²SCAN; another order or stacking of that metal may lie slightly lower) and hcp Mg.", "Learned potentials relaxed some other structures of this formula and put them higher, and DFT didn't calculate them, so one may still be lower. The nearest are in space groups C2/m and C2/c, and are estimated to lie about 25 and 50 meV per atom higher.", "The relaxed crystal is itself among the listed phases, one from the Materials Project, and the Materials Project or the COD lists a sample in its space group.", "Formation energies here have false steps from one lanthanide to the next. The energy above the hull mostly cancels these steps. These calculations overstate the lanthanides' contraction.", "DFT often gives a metal weak moments, outside its 4f shells, that the real one lacks, so this one's may not be real. In the real crystal, ordered 4f spins can induce such weak moments, and set their order.", "Its lanthanide's own metal may have a lower magnetic order or stacking than we have counted, which could raise the energy above the hull slightly."]}, "run_times": {"relaxation_and_ground_state": ["Our DFT code, r²SCAN single point, 11 runs: from 7 s (3 atoms, 400 k-points, light settings) to 18 s (3 atoms, 400 k-points, spin-polarised, light settings) on 4 vCPUs (AMD EPYC), summing to 2.0 min.", "Our DFT code, r²SCAN single point, 3 runs (spin-polarised, light settings): from 11 s (6 atoms, 288 k-points) to 19 s (12 atoms, 128 k-points) on 16 vCPUs (AMD EPYC), summing to 42 s.", "Our DFT code, r²SCAN relaxation, 2 runs (3 atoms, 400 k-points, 6 steps): 10 s and 18 s (spin-polarised) on 4 vCPUs (AMD EPYC).", "Our DFT code, r²SCAN relaxation, 2 runs (3 atoms, 2,700 k-points): 11 s (6 steps) and 24 s (spin-polarised, 7 steps) on 16 vCPUs (AMD EPYC).", "Our DFT code, r²SCAN single point with band energies (3 atoms, 2,700 k-points, bands at 223 k-points, spin-polarised): 23 s on 16 vCPUs (AMD EPYC).", "Together these used 36 vCPU-minutes."]}}